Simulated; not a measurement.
{"formula": "Ba3AlAs3", "space_group": "Cmce", "property": "band gap under pressure", "method": {"name": "r²SCAN+rVV10, from cells of slightly less and more volume with the shape and atoms relaxed, at 0 K", "program": "dft", "known_error": "In our tests of r²SCAN on nine mostly stiff crystals without moments, the gap's dE/d ln V was on average 1.0 eV from the measured one and its dE/dP 7 meV per GPa, though a soft crystal's error per GPa can be many times that."}, "caution": "Some of these results are doubtful; see the notes after them.", "structure": {"cell": {"a": 19.843, "b": 6.876, "c": 13.301}, "sites": [["Ba", "8f", 0, 0.1682, 0.1538], ["Ba", "16g", 0.1756, 0.1862, 0.87], ["Al", "8d", 0.4173, 0, 0], ["As", "8f", 0, 0.2043, 0.4046], ["As", "16g", 0.1564, 0.19, 0.6181]], "relaxed_in": "r²SCAN+rVV10", "starting_structure": "a measured one from the Crystallography Open Database"}, "values": {"gap_slope_with_pressure_meV_per_GPa": -38.9, "gap_slope_with_log_volume_eV": 1.61, "least_direct_gap_slope_with_log_volume_eV": 0.92, "hydrostatic_bulk_modulus_GPa": 41.5}, "ground_state": {"method": "r²SCAN+rVV10", "program": "dft", "energy_above_hull_meV_per_atom": 0, "band_gap_eV": 0.9, "magnetic_order": "none"}, "notes_on_the_results": {"notes": ["With 2% less and more volume (steps of 0.02 in ln V), and the shape and atoms relaxed, the pressure changes by +0.87 and −0.79 GPa, which is a bulk modulus of 41.5 GPa. Each 1% of volume changes a by 0.35%, b by 0.34% and c by 0.31%.", "The r²SCAN+rVV10 gap changes by −33 meV when squeezed and by +31 meV when stretched, so dE/d ln V is 1.61 eV and dE/dP is −38.9 meV per GPa.", "The least direct gap changes by −19 meV when squeezed and by +18 meV when stretched, so its dE/d ln V is 0.92 eV and its dE/dP is −22.3 meV per GPa.", "A slope of under 1 eV in the volume is within the method's error, so even its sign is unsure.", "The remaining notes are on the crystal's structure and ground state.", "Learned potentials relaxed some other structures of this formula and put them higher, and DFT didn't calculate them, so one may still be lower.", "At its size, the gap in r²SCAN+rVV10 is typically 20 to 40% too narrow, by our tests, and can be under half the real one."]}, "run_times": {"this_property": ["r²SCAN+rVV10 relaxation in a fixed cell, 6 runs (28 atoms, 48 k-points): from 37 s to 60 s (both of those: 3 steps) on 16 vCPUs (AMD EPYC), summing to 4.6 min.", "r²SCAN+rVV10 single point with band energies, 3 runs (28 atoms, 45 k-points, bands at 16 k-points): 21 to 22 s each on 16 vCPUs (AMD EPYC), summing to 65 s.", "Together these used 91 vCPU-minutes."]}}